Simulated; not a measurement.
{"formula": "B2AsP", "space_group": "P-4m2", "property": "point defect", "of": {"defect": "O on As's site"}, "method": {"name": "HSE06 supercell at one k-point, with the atoms held where r²SCAN left them after a search in PBEsol, and corrected for its size", "program": "VASP 6.6.1, with our DFT code for the band gap and the permittivities, and pydefect 0.10.1 for the correction"}, "notes": ["Charges from +1 to −3 were calculated, in a supercell of 68 atoms whose images lie 9.9 Å apart. There, at one mean-value k-point, away from Γ, VASP relaxed 16 defect structures with PBEsol, and then, with r²SCAN, the best at each charge that the defect held. A relaxation stops, often at its first step in the second functional, once it is predicted to gain under 4 meV more in the first or 8 meV in the second, and that gain is counted. One that runs out of steps may have up to 50 meV left. The size correction (after Kumagai and Oba) uses a static permittivity of 9.1 to 9.2 by axis.", "Only the nearest neighbours are listed, so longer bonds may be left out.", "The remaining notes are on the crystal's structure and ground state.", "The gap in r²SCAN is typically 20 to 30% too narrow, by our tests."], "values": {"host_band_gap_eV": 1.8, "stable_charges": [1, 0, -1], "transition_levels": [{"charges": "+1/0", "above_valence_band_eV": 0.47, "below_conduction_band_eV": 1.33}, {"charges": "0/-1", "above_valence_band_eV": 1.35, "below_conduction_band_eV": 0.46}]}, "structure": {"cell": {"a": 3.293, "c": 4.661}, "sites": [["B", "2g", 0, 0.5, 0.2624], ["As", "1a", 0, 0, 0], ["P", "1c", 0.5, 0.5, 0.5]], "relaxed_in": "r²SCAN", "starting_structure": "a calculated one from the Alexandria database"}, "ground_state": {"method": "r²SCAN", "program": "our DFT code", "energy_above_hull_meV_per_atom": 29, "magnetic_order": "none"}, "notes_on_the_results": {"notes": ["VASP then ran HSE06 on four of the defect's structures and on the perfect cell, with the atoms held. Those are the states that were stable in r²SCAN or might become so, and the hybrid hasn't tested any other charge. The valence-band top is the perfect cell's highest level, moved by r²SCAN's step from its k-point to the true top, and the gap of 1.8 eV is HSE06's by our DFT code.", "As the Fermi level rises through the gap, the defect's charge goes from +1 to 0, then −1. (+1/0) lies 0.47 eV above the valence-band top and 1.33 eV below the conduction-band bottom. (0/−1) lies 1.35 eV above the valence-band top and 0.46 eV below the conduction-band bottom.", "Counting from the valence-band top, the study from r²SCAN's energies, in the same gap, has (+1/0) at 0.35 eV; (0/−1) at 1.36 eV.", "At a charge of +1, it has 3 B at 1.63 to 1.69 Å, where As had 4 B at 2.05 Å (of which 1 B is now 2.77 Å away), and lies 0.4 Å off the site. At a charge of 0, with one unpaired electron and 60% of the atoms' spin on two B, it has 2 B at 1.45 Å, where As had 4 B at 2.05 Å (of which 2 B are now 2.70 Å away), and lies 0.7 Å off the site. At a charge of −1, it has 2 B at 1.43 Å, where As had 4 B at 2.05 Å (of which 2 B are now 2.68 Å away), and lies 0.8 Å off the site."], "on_the_method": {"known_error": "Twenty donors' levels were 0.13 eV from measured ones on average, but the eight deeper than 0.1 eV were 0.3 off and the worst 1.2."}}, "run_times": {"this_property": ["Our DFT code, r²SCAN single point (4 atoms, 245 k-points): 5 s on 4 vCPUs (Intel Xeon).", "Our DFT code, HSE06 single point with band energies (4 atoms, 256 k-points, bands at 3 k-points): 16 s on 16 vCPUs (Intel Xeon).", "Our DFT code, r²SCAN single point with band energies (4 atoms, 567 k-points, bands at 4 k-points): 7 s on 4 vCPUs (Intel Xeon).", "Our DFT code, r²SCAN DFPT Γ-point phonons, permittivity and Born charges with their ground state (4 atoms, 490 k-points, 1,690-point k-mesh for the density and further k-points of its own for the field's response): 53 s on 4 vCPUs (AMD EPYC).", "pydefect, finite-size charge corrections, 19 runs: 2 to 3 s each on 4 vCPUs (AMD EPYC), summing to 46 s.", "Its runs, timed or not, include those on the perfect crystal, and the semilocal search for the defect's structures."]}}